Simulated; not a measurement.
{"formula": "KOH", "space_group": "Cmcm", "property": "relaxed structure and ground state", "method": {"name": "revPBE", "program": "dft", "in_general": "The crystal is relaxed with density functional theory in a plane-wave PAW code, using revPBE, a GGA functional, with spin. DFT starts from a learned potential's guess (PET-MAD or PET-OMat) where that lies near the starting structure, and from the starting structure too where the guess goes far. A few collinear magnetic orders are tried wherever a moment survives, and the relaxation keeps the starting symmetry unless such an order lowers it. All this is at 0 K, for perfectly ordered crystals, without zero-point energy, spin–orbit coupling, a Hubbard U or long-range dispersion forces.", "caveats": ["When hot, KOH is cubic, with its OH ions oriented at random. This is an ordered monoclinic form."]}, "structure": {"cell": {"a": 4.057, "b": 15.751, "c": 4.058}, "sites": [["K", "4c", 0, 0.1734, 0.25], ["O", "4c", 0, 0.3449, 0.25], ["H", "4c", 0, 0.4065, 0.25]], "relaxed_in": "revPBE", "starting_structure": "a measured one, of the deuterated compound, from the Crystallography Open Database", "before_relaxation": {"space_group": "P2_1/c", "cell": {"a": 5.903, "b": 3.942, "c": 7.922, "beta": 113.95}, "sites": [["K", "4e", 0.205, 0.243, 0.441], ["O", "4e", 0.266, 0.736, 0.211], ["H", "4e", 0.431, 0.639, 0.737]]}}, "values": {"volume_Å3_per_atom": 21.61, "density_g_per_cm3": 1.44, "formation_energy_eV_per_atom": -1.227, "band_gap_eV": 2.61, "least_direct_gap_eV": 2.61, "magnetic_order": "none"}, "measured": ["The calculation began from the structure of COD 1538672 (Mach et al., Zeitschrift für anorganische und allgemeine Chemie 553, 187, 1987)."], "notes_on_the_results": {"notes": ["Relaxed KOH: space group Cmcm, 6 atoms in the primitive cell, 21.61 Å³ per atom, 1.44 g/cm³", "The crystal began in space group P2_1/c with 12 atoms in the primitive cell, and ended within 0.03 Å of this higher symmetry.", "Neighbours: K has 5 O (1 at 2.70 and 4 at 2.88 Å) [KO₅ square pyramid]. O has 1 H at 0.97 Å and 5 K (1 at 2.70 and 4 at 2.88 Å). H has 1 O at 0.97 Å. The shortest K–K distance is 3.75 Å.", "The strongest bonds, judged by their lengths, form layers, and the shortest contact between those is H–H at 3.58 Å.", "DFT ends in this structure both from the starting structure and from a learned potential's guess.", "Formation energy: −1.227 eV per atom, from bcc K (space group Im-3m), O₂ molecules and H₂ molecules.", "Magnetism: no moments survive from a start with parallel spins.", "Band gap (revPBE): 2.61 eV, direct, at Γ."]}, "run_times": {"this_calculation": ["revPBE single point, 3 runs (spin-polarised): from 6 s (12 atoms, 50 k-points) to 11 s (12 atoms, 60 k-points) on 4 vCPUs, summing to 23 s.", "revPBE relaxation, 8 runs: from 4 s (6 atoms, 72 k-points, 2 steps) to 2.1 min (12 atoms, 60 k-points, 39 steps) on 4 vCPUs, summing to 6.2 min.", "revPBE relaxation (12 atoms, 150 k-points, 2 steps): 8 s on 16 vCPUs (Intel Xeon).", "revPBE single point with band energies, 2 runs (6 atoms, 72 k-points): 2 s (bands at 8 k-points) and 5 s (bands at 99 k-points) on 4 vCPUs (Intel Xeon).", "Together these used 29 vCPU-minutes."]}}